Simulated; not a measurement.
{"formula": "GdSnO", "space_group": "P4/nmm", "property": "surface energy and work function", "of": {"face": "(0 0 1)", "terminations": ["Gd, with 2 O at 1.10 Å beneath it as cut", "Sn, with Sn at 1.22 Å beneath it as cut"]}, "method": {"name": "r²SCAN on a slab", "program": "dft", "known_error": "In our r²SCAN tests on four faces of Fe and Ni, work functions were 0.25 to 1.0 eV too low, and Fe's mean surface energy matched measurement; other magnets' are untested."}, "notes": ["The slab was started in the crystal's magnetic order, and no other was tried at the face.", "The surface stress is rough: in our test on one face of a metal, it went from 0.8 to 1.9 N/m with the mesh and the thickness.", "The moments are sizes, for each element's outermost atoms, however deep those lie. Each is within a sphere whose radius is about 0.4 of its atom's shortest bond, so a change in that bond at the face changes the value by that alone.", "The cut breaks 31.6 Gd–Sn (3.47 to 3.60 Å) bonds per nm², for the two new faces together.", "The slab's two sides differ, so its energy and stress are their means, and any pair of numbers is in the order of the terminations.", "The slab is bare and stoichiometric. A learned potential (PET-OMat, with Tb for Gd) chose its cut and starting positions, from which r²SCAN relaxed it, with its middle held. A reconstruction may have been missed, and no other thickness was tried.", "The values leave out spin–orbit coupling.", "The remaining notes are on the crystal's structure and ground state.", "Without a U, r²SCAN can turn an insulating oxide or halide with moments into a metal.", "r²SCAN can choose the wrong magnetic order in a metal."], "values": {"mean_surface_energy_J_per_m2": 1.11, "work_function_eV": [3.59, 4.4], "mean_tensile_surface_stress_averaged_over_directions_N_per_m": 0.0, "outer_atoms_move_out_from_slab_middle_A": [{"Gd": -0.13}, {"Sn": 0.06}], "moment_within_spheres_of_topmost_atoms_μB": [{"Gd": 6.88}, {"Gd": 6.86}], "their_moment_within_spheres_in_the_crystal_μB": [{"Gd": 6.85}, {"Gd": 6.85}]}, "structure": {"origin_choice": 2, "cell": {"a": 3.979, "c": 7.918}, "sites": [["Gd", "2c", 0.25, 0.25, 0.1391], ["Sn", "2c", 0.25, 0.25, 0.5768], ["O", "2a", 0.75, 0.25, 0]], "relaxed_in": "r²SCAN", "starting_structure": "a guess, made by putting other elements into another crystal's structure, and relaxing or resizing it with learned potentials", "slab": {"atoms": 12, "thickness_A": 15.8, "surface_cell": {"a": 3.98, "b": 3.98, "gamma": 90.0}}}, "ground_state": {"method": "r²SCAN", "program": "dft", "energy_above_hull_meV_per_atom": 0, "magnetic_order": "antiferromagnetic"}, "run_times": {"this_property": ["The learned potential PET-OMat, first guess at the structure, which DFT may not use (6 atoms): 8 s on 4 vCPUs (AMD EPYC).", "The learned potential PET-OMat, screening and relaxations of candidate slabs, 3 runs (at most 96 atoms): from 34 s (1 face) to 3.4 min (12 faces) on 16 vCPUs (AMD EPYC), summing to 4.6 min.", "r²SCAN relaxation in a fixed cell, 4 runs (spin-polarised, cell with vacuum): from 33 s (12 atoms, 100 k-points, 5 steps) to 2.9 min (36 atoms, 30 k-points, 7 steps) on 16 vCPUs (AMD EPYC), summing to 5.9 min.", "r²SCAN single point, 8 runs (spin-polarised): from 20 s (6 atoms, 1,764 k-points) to 3.3 min (36 atoms, 56 k-points, cell with vacuum) on 16 vCPUs (AMD EPYC), summing to 8.7 min.", "Together these used 5.1 vCPU-hours.", "These runs were for 4 cuts of its faces together."]}}